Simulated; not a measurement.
{"material": "amorphous Ta₅₈Bi₃₄Ti₈ oxide", "nominal_atomic_percent": {"Bi": 10.9, "O": 67.95, "Ta": 18.59, "Ti": 2.56}, "how_its_cells_were_made": "The learned potential PET-MAD-S 1.6 cooled 6 melts of about 102 atoms (starting temperature 4300 to 4500 K) at 95 to 99 K/ps, with its pressure corrected to DFT's, to 45% of their starting temperature, and then to 300 K in a few ps. VASP, in r²SCAN+rVV10 without spin, then relaxed each glass's atoms and volume at 0 K. Springs kept the hot anions from pairing. So fast a quench leaves more disorder than a real glass has, and the composition may really crystallise or unmix.", "cells": 6, "density": {"method": "The volume that VASP's r²SCAN+rVV10 gave after the learned potential's quench.", "known_error": "It was 4% from the measured density (root mean square) in 45 oxide glasses and dense films.", "g_per_cm3": 7.71}, "thermal_conductivity": {"method": "Calculated by the harmonic theory of Allen and Feldman, in r²SCAN+rVV10 without spin, by our plane-wave PAW DFT code. That relaxed each cell's atoms again at its volume, to 0.003 eV/Å, and found its force constants by perturbation theory, at 500 eV and Γ. They were interpolated to 4×4×4 wavevectors, with the long-ranged forces of the Born charges. A mode's diffusivity sums its couplings to the others by the heat flux, and we gave that sum's delta function a Gaussian's standard deviation of 0.99 to 1 meV, which is four spacings of the lower half of the modes. The modes have Bose–Einstein statistics, and the structure is frozen at every temperature. Anharmonicity, the long free paths of sound waves, any electrons' heat and a film's interfaces are left out.", "known_error": "It usually reads low, and it failed its check on films. For about 55 bulk oxide glasses at room temperature, it gave a median 0.8 of the measured value, and 0.65 to 1.1 for eight in ten. About a quarter of those were measured as diffusivities, which we multiplied by our own heat capacities. For 19 oxide and nitride films the median was 0.8 too, but that range was 0.5 to 1.6, and it predicted the changes between one laboratory's films no better than assuming none. In–Zn and In–Ga–Zn oxides read 0.45 to 0.75, and no oxide of Hf or Zr could be checked. Other temperatures are nearly unchecked, and the cold values can be much lower still, as Si₃N₄'s was at 100 K.", "numerical_tests": "In tests on three to fourteen oxide cells each, other k-points, a higher cutoff or HSE06 moved the value at 300 K by under 2%. Twice the atoms moved Al₂O₃'s by 2%, and SiO₂'s by −1 ± 8%. VASP's force constants, with our own sum, agreed within 3% in two cells.", "at_300_k_w_per_m_k": 0.593, "its_standard_error_over_the_cells": 0.02, "by_cell_at_300_k_w_per_m_k": {"1": 0.619, "2": 0.51, "3": 0.611, "4": 0.618, "5": 0.572, "6": 0.625}, "thermal_diffusivity_at_300_k_mm2_per_s": 0.275, "by_temperature_w_per_m_k": {"100 K": 0.303, "150 K": 0.41, "200 K": 0.49, "250 K": 0.549, "300 K": 0.593, "400 K": 0.648, "500 K": 0.68, "600 K": 0.7}}, "minimum_thermal_conductivity": {"method": "Cahill and Pohl's formula, for comparison, with the speeds of sound from Voigt's averages of VASP's r²SCAN+rVV10 elastic constants. For those a learned potential proposed how the ions follow a strain.", "known_error": "For about 75 oxides and nitrides, the value at 300 K was a median 1.0 times the measured one, and 0.7 to 1.6 for eight in ten. Such cells' Young's moduli average about a fifth under the measured ones, so the speeds are probably a tenth low.", "longitudinal_and_transverse_speeds_km_per_s": [3.47, 1.9], "at_300_k_w_per_m_k": 0.64, "at_high_temperature_w_per_m_k": 0.67}, "thermodynamics": {"method": "Our harmonic sums over the same r²SCAN+rVV10 modes of our DFT code, at constant volume.", "known_error": "They weren't checked against measurements. They leave out anharmonicity, expansion, the glass transition and the configurational entropy.", "heat_capacity_j_per_g_k": {"100 K": 0.131, "150 K": 0.184, "200 K": 0.225, "250 K": 0.256, "300 K": 0.279, "400 K": 0.309, "500 K": 0.326, "600 K": 0.337}, "vibrational_entropy_at_300_k_j_per_k_and_mole_of_atoms": 22.7, "zero_point_energy_mev_per_atom": 65.8}, "vibrations": {"method": "Our sums over the same harmonic r²SCAN+rVV10 modes and Allen–Feldman diffusivities of our DFT code, with the cells pooled. A participation ratio is 1 where all atoms share a mode's energy equally.", "known_error": "They weren't checked against measurements. In four cells of various glasses, VASP's wavenumbers agreed within about 5 cm⁻¹ (root mean square). So small a cell describes the lowest band poorly, and overstates a localised mode's participation ratio.", "columns": ["per cent of the modes", "their mean diffusivity in mm²/s", "per cent of the conductivity at 300 K", "their mean participation ratio at Γ", "per cent of the infrared intensity at Γ, by the Born charges of every cell"], "by_wavenumber_per_cm": {"0 to 50": [4.4, 0.485, 10.1, 0.19, 0.2], "50 to 100": [10.8, 0.319, 16.1, 0.22, 1.3], "100 to 150": [9.2, 0.257, 10.9, 0.31, 2.5], "150 to 200": [8.9, 0.234, 9.3, 0.36, 3.6], "200 to 250": [8.4, 0.254, 9.2, 0.36, 6.3], "250 to 300": [7.2, 0.28, 8.3, 0.37, 8.7], "300 to 350": [6.9, 0.288, 7.8, 0.35, 8.6], "350 to 400": [6.5, 0.265, 6.3, 0.3, 7.6], "400 to 450": [5.8, 0.24, 4.7, 0.25, 6.6], "450 to 500": [5.1, 0.204, 3.3, 0.22, 7.6], "500 to 550": [4.5, 0.221, 2.8, 0.18, 8.7], "550 to 600": [4.1, 0.249, 2.7, 0.19, 9.2], "600 to 650": [4.1, 0.274, 2.6, 0.22, 9.9], "650 to 700": [4.1, 0.251, 2.2, 0.22, 8.0], "700 to 750": [2.3, 0.3, 1.3, 0.2, 4.4], "750 to 800": [1.8, 0.353, 1.1, 0.19, 1.7], "800 to 850": [2.3, 0.22, 0.8, 0.19, 2.0], "850 to 900": [2.2, 0.135, 0.4, 0.12, 2.0], "900 to 950": [1.1, 0.083, 0.1, 0.08, 0.9], "950 to 1000": [0.4, 0.042, 0.0, 0.06, 0.2]}}, "dielectric_response": {"method": "Perturbation theory in r²SCAN+rVV10 by our DFT code, on a shifted 2×2×2 mesh, with the ions' part from the harmonic modes at Γ. One soft mode can dominate that part in a cell, so these are medians over every cell.", "known_error": "These weren't themselves checked against measurements. In 356 oxide cells both constants were a median 2% above those of a method in VASP, whose static constant erred by about 25% against measured oxides. That one was 1.6 to 1.8 times too high for five of nine films with much La or Zr, and only 0.4 to 0.6 of the four highest measured constants, those of Nb₂O₅, SrTa₂O₆, LaLuO₃ and a bismuth borate.", "electronic_dielectric_constant": 4.64, "static_dielectric_constant": 24.4, "mean_born_charges_e": {"Bi": 4.39, "O": -2.54, "Ta": 6.07, "Ti": 4.95}}, "run_times": ["r²SCAN+rVV10 relaxation, perturbation theory with a field and Allen–Feldman sums in our DFT code, 6 runs (100 to 103 atoms): 640 to 863 s each on 16 vCPUs (AMD EPYC)."]}